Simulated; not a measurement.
{"series": "Guests put into the same voids of amorphous Ti₄₂Si₈N₅₀, in which only the guest changes", "guest": "Zr", "host": "amorphous Ti₄₂Si₈N₅₀", "what": "One extra Zr atom, put in turn into each cell's roomiest void and the roomiest that lies 4.5 Å or more from that, and the lowest way that was found out of the place in which it comes to rest. That can be the site of a host atom, which it has pushed away. These are single hops, often uphill or with neighbours moving too, and not a path across the film.", "method": "Plane-wave PAW DFT in our DFT code, in neutral cells at the host's own lattice, with a Gaussian smearing of 0.1 eV and no vibrational terms. r²SCAN relaxed the atoms to about 0.025 eV/Å, and ran climbing-image elastic bands to 0.06, at the one k-point (¼, ¼, ¼) and without the program's default test that a top has only one unstable direction. Its energies are single points with a search for lower electronic states, on a shifted 2×2×2 mesh, with a smooth cutoff centred on 510 eV, and are extrapolated to no smearing. PBEsol and RPBE have the same structures, scaled to the host's volume in that functional, with no relaxation or search of their own, so a very low barrier can come out negative. They start from r²SCAN's state, or for a foreign guest from V to Ni afresh, with a moment on it.", "search": "The learned potential PET-MAD-S 1.6 let the guest fall, up to six times, to any lower state that it found within 2 Å or behind a barrier under 0.3 eV. It then pulled it in up to 16 directions until it rested in a well 2 Å or more away, and relaxed up to six of those paths. r²SCAN ran up to four of the lowest. From r²SCAN's start, another learned potential then made bands to up to 32 points around the guest, and r²SCAN ran up to three of the lowest. Where r²SCAN met a lower start, both searches proposed again from there, for up to six rounds in all. r²SCAN's lowest band from the last start that moves the guest 1.8 Å or more is given, with any that ends in a well preferred.", "definitions": "The solution energy is the cell's with the guest, less the host's and that of an atom of the guest's element. Where the host relaxed to a lower state once the guest was taken out, that state is the reference (host_settled_by_eV). The barrier is the path's top over its start, and the top over the element is the sum of those two. Any settling of the glass along the path counts in its top and end. Where the guest's resting place includes the chief moves of a still lower state, which the same cell reached once a guest was taken out in another run, that one is the reference (host_settled_in_another_run_by_eV). An element's reference is its crystal, relaxed in each functional: hexagonal close-packed Zr. A rate is (kT/h) exp(−barrier/kT), with that prefactor assumed, for a guest that is already at the start. It ignores the hop back, and so is no rate of diffusion. Neighbours lie within 0.45 Å of the sum of the two covalent radii. Charges and volumes are Bader's, and are null where the program warned of unstable basins at or beside the guest, and for Be, whose charges proved erratic. Moments are Hirshfeld's, and in a host that is otherwise no magnet a small one on the cell alone may be an artefact. atoms_near lists those within 3.6 Å of the guest, by their x, y and z from it in Å. band is at the one k-point, and gives each image's distance of the guest from its start in Å, and its energy in eV. Of the other bands, an unfinished one was usually stopped as too high, so its top is no saddle, and one to no well ends under 0.05 eV below its top. band's_warnings are the program's own codes. estimated_change_at_a_relaxed_volume_eV comes from the pressures and the bulk modulus, and isn't included in any value.", "lab_check": "This missed its check. It rests on three loose measurements of Cu's activation energy, with a mark of 25% on average. The last probably includes the energy of solution, and our mean top over the element is 58% under it. We found no value that we could use for amorphous Ta–N, Ta–Si–N, Ti–Si–N, W–N or a carbide. In 32 scored cases in metallic glasses the same barrier was on average 53% off, and too low in all. So these single hops' barriers and rates shouldn't be taken for those of long-range diffusion. No solution energy was checked.", "known_errors": "Sites differ, so in nitrides and carbides a case's mean solution energy has a standard error of about 0.24 eV (34% of its typical size), and its mean barrier one of 0.23 eV (18%). In other hosts those are 0.16 eV (26%) and 0.18 eV (16%). A missed path leaves a barrier too high, and a missed site leaves a solution energy too high and usually its barrier too low. A settling of the glass that no run exposed counts as binding, and leaves a solution energy too low. The later rounds of the search lowered the first round's top by over 0.1 eV in 161 of 791 voids. In 5% of hops the motion across the top is chiefly the host's, so the barrier of the guest's own step may differ. In 15 cases, a search twice as hard from another seed moved 90 solution energies by a mean of 0.24 eV (31% of their mean size): 22 down and 14 up by over 0.1 eV, and at worst by 2.0. It moved 88 barriers by a mean of 0.29 eV (22% of their mean size): 22 down and 24 up by over 0.1 eV, and at worst by 2.5. It moved those 15 cases' mean barriers by a mean of 0.16 eV (12% of their mean size). Going from the one k-point to the mesh moved 1309 barriers of voids and vacancies by a mean of 0.05 eV (5% of their mean size), and a 3×3×3 mesh then moved 16 voids' barriers by a mean of 0.02 eV (1% of their mean size). VASP's r²SCAN, on the same structures, differed from 23 barriers by a mean of 0.005 eV (0.5% of their mean size). The test of a top's order left 13 voids' barriers unchanged, 12 of them in metallic glasses. Three more, in trial cells of nitrides, gave no comparison, as the repeat found a lower start. No larger cell was tried.", "the_host": {"cells": "3 periodic cells with no surface, chosen from four or five for a low energy and no strong Bragg peak, though so small a cell can be partly ordered or demixed. Learned potentials quenched them from the melt (NEP89, under 1 GPa, at about 100 and 400 K/ps; PET-MAD-S 1.6 at about 200 K/ps), with springs to keep hot anions from pairing. The learned PET-MAD-S 1.6 annealed each briefly and kept whichever of 560 or more local disturbances, swaps of unlike atoms among them, lowered it, and r²SCAN relaxed it to about zero stress. Such a glass can still settle further, and a deposited film can be more porous, less pure or crystalline.", "atoms_in_a_cell": {"N": 60, "Si": 10, "Ti": 50}, "in_r²SCAN_without_spin": {"density_g_cm3": 4.37, "one_cell's_rough_bulk_modulus_GPa": 180, "states_at_the_Fermi_level_per_eV_and_atom": 0.34, "mean_Bader_charges_e": {"N": -1.82, "Si": 1.97, "Ti": 1.79}}}, "over_the_voids": {"solution_energy_eV": {"count": 6, "mean": {"r²SCAN": -1.61, "PBEsol": -2.07, "RPBE": -1.29}, "r²SCAN's_range": [-3.13, -0.69], "r²SCAN's_standard_error": 0.38, "methods'_agreement_beyond_0.05_eV": {"on_each_member's_sign": {"agree": 6, "disagree": 0}, "on_each_pair's_order": {"agree": 14, "disagree": 1}}}, "barrier_eV": {"count": 6, "mean": {"r²SCAN": 1.85, "PBEsol": 1.69, "RPBE": 1.71}, "r²SCAN's_range": [1.33], "r²SCAN's_standard_error": 0.22, "methods'_agreement_beyond_0.05_eV": {"on_each_member's_sign": {"agree": 6, "disagree": 0}, "on_each_pair's_order": {"agree": 14, "disagree": 0, "too_close_to_tell": 1}}}, "top_over_the_element_eV": {"count": 6, "mean": {"PBEsol": -0.38, "RPBE": 0.41}, "r²SCAN's_range": [-0.42, 1.09], "r²SCAN's_standard_error": 0.24, "methods'_agreement_beyond_0.05_eV": {"on_each_member's_sign": {"agree": 3, "disagree": 2, "too_close_to_tell": 1}, "on_each_pair's_order": {"agree": 13, "disagree": 0, "too_close_to_tell": 2}}}}, "voids": [{"cell": 1, "solution_energy_eV": {"r²SCAN": -1.07, "PBEsol": -1.45, "RPBE": -0.66}, "barrier_eV": {"r²SCAN": 2.17, "PBEsol": 2.07, "RPBE": 1.91}, "top_over_the_element_eV": {"r²SCAN": 1.09, "PBEsol": 0.62, "RPBE": 1.25}, "end_over_start_eV": {"r²SCAN": 1.47, "PBEsol": 1.21, "RPBE": 1.13}, "log10_of_the_hop's_rate_per_s": {"100 °C": {"r²SCAN": -16.4, "PBEsol": -15.0, "RPBE": -12.9, "spread": 3.5}, "400 °C": {"r²SCAN": -3.1, "PBEsol": -2.3, "RPBE": -1.1, "spread": 2.0}}, "in_r²SCAN": {"start's_distance_from_the_void_Å": 0.3, "at_the_start": {"neighbours": {"N": {"count": 7, "shortest_Å": 2.22, "mean_Å": 2.41}, "Si": {"count": 3, "shortest_Å": 2.72, "mean_Å": 2.89}, "Ti": {"count": 8, "shortest_Å": 2.82, "mean_Å": 3.3}}, "charge_e": 2.06, "volume_Å³": 12.1, "moment_μB": 0.0, "atoms_near": "N -1.88 -1.07 0.47; N -1.20 1.77 -0.75; N 0.30 -1.38 -1.88; N 1.62 1.06 -1.46; N 0.53 -1.12 2.16; N -0.58 1.46 1.98; N 2.07 0.67 1.42; Si 0.71 0.55 2.57; Ti -2.40 1.01 1.07; Ti -1.23 -2.47 -1.04; Si 1.62 -0.38 -2.44; Si 2.71 1.31 -0.08; Ti 0.51 2.92 -0.89; N 2.66 -1.74 -0.04; Ti -0.66 -2.61 1.71; Ti 2.52 -1.43 1.82; Ti 1.58 -2.90 -1.09; N -2.36 -0.63 -2.50"}, "host_atoms_displaced_over_1_Å_at_the_start": {}, "rise_in_the_cell's_pressure_on_insertion_GPa": 0.69, "estimated_change_at_a_relaxed_volume_eV": {"solution_energy": -0.01, "barrier": -0.05}, "at_the_top": {"neighbours": {"N": {"count": 5, "shortest_Å": 2.0, "mean_Å": 2.28}, "Ti": {"count": 9, "shortest_Å": 2.77, "mean_Å": 3.35}}, "charge_e": 2.14, "volume_Å³": 12.9, "moment_μB": 0.0, "cell's_moment_μB": 0.1, "atoms_near": "N -1.37 1.11 0.93; N 0.95 -1.81 0.51; N 1.07 0.38 -1.79; N -2.03 -1.12 -0.93; N 1.26 0.60 2.28; Ti 0.12 -1.16 2.52; Ti 2.55 -1.10 -0.96; Ti -2.80 0.85 -0.54; N -1.64 1.36 -2.28; Ti -1.22 -0.69 -2.80; N -0.16 -2.39 -2.38; Si -1.48 -2.84 -1.27; Si 2.34 1.50 -2.11; Ti -0.49 -3.31 1.08; N 3.53 -0.08 0.30; Ti -2.43 0.50 2.59"}, "moving_most_across_the_top": "the guest", "at_the_end": {"neighbours": {"N": {"count": 6, "shortest_Å": 2.09, "mean_Å": 2.29}, "Si": {"count": 1, "shortest_Å": 2.91, "mean_Å": 2.91}, "Ti": {"count": 8, "shortest_Å": 2.66, "mean_Å": 3.11}}, "charge_e": 1.96, "volume_Å³": 12.1, "moment_μB": 0.0}, "jump_Å": 2.69, "neighbours_left_behind": 12, "other_atoms_that_moved_over_1_Å": ["Ti 2.6"], "band": [[0.0, 0.0], [0.2, 0.31], [0.7, 1.57], [1.1, 1.94], [1.3, 1.75], [1.4, 1.4], [1.5, 1.47], [2.1, 2.04], [2.6, 1.7], [2.7, 1.49], [2.7, 1.39]], "other_bands'_tops_eV": ["2.66", "2.82 (unfinished)", "3.14 (unfinished)", "2.45 (unfinished)"], "moved_with_spin": false, "rise_in_the_cell's_pressure_from_start_to_top_GPa": 0.95}}, {"cell": 1, "solution_energy_eV": {"r²SCAN": -1.55, "PBEsol": -1.97, "RPBE": -1.21}, "barrier_eV": {"r²SCAN": 1.65, "PBEsol": 1.33, "RPBE": 1.67}, "top_over_the_element_eV": {"r²SCAN": 0.1, "PBEsol": -0.64, "RPBE": 0.45}, "end_over_start_eV": {"r²SCAN": 1.41, "PBEsol": 1.29, "RPBE": 1.28}, "log10_of_the_hop's_rate_per_s": {"100 °C": {"r²SCAN": -9.4, "PBEsol": -5.1, "RPBE": -9.6, "spread": 4.5}, "400 °C": {"r²SCAN": 0.8, "PBEsol": 3.2, "RPBE": 0.7, "spread": 2.5}}, "in_r²SCAN": {"start's_distance_from_the_void_Å": 0.5, "at_the_start": {"neighbours": {"N": {"count": 5, "shortest_Å": 2.13, "mean_Å": 2.22}, "Si": {"count": 1, "shortest_Å": 2.86, "mean_Å": 2.86}, "Ti": {"count": 11, "shortest_Å": 2.92, "mean_Å": 3.28}}, "charge_e": 2.01, "volume_Å³": 12.6, "moment_μB": 0.1, "cell's_moment_μB": 0.8}, "host_atoms_displaced_over_1_Å_at_the_start": {}, "rise_in_the_cell's_pressure_on_insertion_GPa": 0.6, "estimated_change_at_a_relaxed_volume_eV": {"solution_energy": -0.01, "barrier": 0.01}, "at_the_top": {"neighbours": {"N": {"count": 5, "shortest_Å": 2.1, "mean_Å": 2.4}, "Si": {"count": 1, "shortest_Å": 3.08, "mean_Å": 3.08}, "Ti": {"count": 9, "shortest_Å": 2.77, "mean_Å": 3.22}}, "charge_e": 1.79, "volume_Å³": 14.1, "moment_μB": 0.0, "cell's_moment_μB": 0.8, "atoms_near": "N 0.33 -1.76 -1.10; N 1.18 1.54 1.13; N 1.18 -1.32 1.42; N -1.47 0.71 -1.88; Ti -1.02 2.15 1.41; N -2.34 -1.54 -0.72; Ti -1.19 -1.13 -2.40; Ti 2.37 -1.73 -0.35; Ti 1.39 0.12 2.68; Ti 0.03 -2.95 0.70; Si -1.39 -0.39 2.72; N -0.32 3.19 -0.24; N -1.40 -2.02 2.08; Ti -3.22 0.18 -0.31; N 1.41 1.89 -2.27; N -2.77 1.96 0.46; Si 2.94 1.63 1.00; N 2.67 -0.75 -2.16; Ti -1.91 2.66 -1.34; Si 2.79 0.95 -2.03"}, "moving_most_across_the_top": "the guest", "at_the_end": {"neighbours": {"N": {"count": 5, "shortest_Å": 2.11, "mean_Å": 2.34}, "Si": {"count": 1, "shortest_Å": 2.64, "mean_Å": 2.64}, "Ti": {"count": 7, "shortest_Å": 2.69, "mean_Å": 2.96}}, "charge_e": 1.69, "volume_Å³": 13.5, "moment_μB": 0.0, "cell's_moment_μB": 0.3}, "jump_Å": 2.12, "neighbours_left_behind": 9, "other_atoms_that_moved_over_1_Å": ["Ti 1.2"], "band": [[0.0, 0.0], [0.0, 0.05], [0.1, 0.36], [0.1, 0.88], [0.5, 1.21], [1.2, 1.76], [1.8, 1.44], [2.0, 1.44], [2.1, 1.46]], "band's_warnings": ["neb_end_point"], "other_bands'_tops_eV": ["1.83", "3.70 (unfinished)", "3.72 (unfinished)"], "moved_with_spin": false, "rise_in_the_cell's_pressure_from_start_to_top_GPa": -0.72}}, {"cell": 2, "doubts": ["Some of these results are doubtful; see the notes after them."], "solution_energy_eV": {"r²SCAN": -3.13, "PBEsol": -3.54, "RPBE": -2.66}, "barrier_eV": {"PBEsol": 2.52, "RPBE": 2.37}, "top_over_the_element_eV": {"PBEsol": -1.03, "RPBE": -0.29}, "end_over_start_eV": {"PBEsol": 2.02, "RPBE": 1.86}, "log10_of_the_hop's_rate_per_s": {"100 °C": {"r²SCAN": -24.0, "PBEsol": -21.1, "RPBE": -19.1, "spread": 4.9}, "400 °C": {"r²SCAN": -7.3, "PBEsol": -5.7, "RPBE": -4.6, "spread": 2.7}}, "in_r²SCAN": {"start's_distance_from_the_void_Å": 0.8, "at_the_start": {"neighbours": {"N": {"count": 4, "shortest_Å": 2.1, "mean_Å": 2.2}, "Si": {"count": 3, "shortest_Å": 2.66, "mean_Å": 2.89}, "Ti": {"count": 9, "shortest_Å": 2.82, "mean_Å": 3.44}}, "charge_e": 1.97, "volume_Å³": 12.8, "moment_μB": 0.0, "atoms_near": "N 0.63 1.40 1.43; N 0.87 -1.89 0.63; N -1.36 -1.18 -1.25; N -0.05 1.57 -1.71; Si 1.73 1.57 -1.28; Ti -1.20 -2.52 0.39; Si -2.13 -0.04 1.97; Ti -1.70 0.47 -2.48; Si -2.94 1.02 0.08; Ti -0.32 3.03 1.25; Ti 2.87 -1.38 1.14; Ti 2.51 2.02 1.33; N 2.56 0.04 2.50"}, "host_atoms_displaced_over_1_Å_at_the_start": {"N": 1, "Ti": 1}, "rise_in_the_cell's_pressure_on_insertion_GPa": 0.58, "estimated_change_at_a_relaxed_volume_eV": {"solution_energy": -0.01, "barrier": -0.03}, "at_the_top": {"neighbours": {"N": {"count": 4, "shortest_Å": 2.04, "mean_Å": 2.11}, "Si": {"count": 1, "shortest_Å": 2.78, "mean_Å": 2.78}, "Ti": {"count": 8, "shortest_Å": 2.96, "mean_Å": 3.2}}, "charge_e": null, "moment_μB": 0.0, "cell's_moment_μB": 0.5, "atoms_near": "N 0.29 2.00 -0.30; N -0.26 -0.43 2.01; N 0.53 -1.63 -1.26; N 2.15 0.30 0.43; Si -2.76 0.29 -0.11; Ti 2.58 -1.19 -0.84; Ti 1.85 -1.14 2.05; Ti 0.61 -2.99 0.27; Ti 0.22 2.60 1.64; Ti -1.54 -2.09 -1.66; Ti 2.20 2.38 -0.46; Si -2.29 2.15 1.27; Ti -0.86 3.32 -0.87; Ti -1.41 -2.19 2.49"}, "moving_most_across_the_top": "Ti, 3.1 Å from the guest", "at_the_end": {"neighbours": {"N": {"count": 4, "shortest_Å": 2.06, "mean_Å": 2.12}, "Si": {"count": 2, "shortest_Å": 2.78, "mean_Å": 3.04}, "Ti": {"count": 9, "shortest_Å": 2.99, "mean_Å": 3.3}}, "charge_e": 2.12, "volume_Å³": 12.5, "moment_μB": 0.0}, "jump_Å": 2.1, "neighbours_left_behind": 8, "other_atoms_that_moved_over_1_Å": ["Ti 1.8"], "band": [[0.0, 0.0], [0.2, 0.27], [0.7, 1.32], [1.4, 1.58], [1.8, 1.28], [1.8, 1.48], [1.9, 2.09], [2.0, 2.68], [2.1, 2.36], [2.1, 2.24]], "other_bands'_tops_eV": ["3.45", "3.58", "2.90 (unfinished)", "3.45 (unfinished)"], "moved_with_spin": false, "rise_in_the_cell's_pressure_from_start_to_top_GPa": 0.7}, "notes_on_the_results": {"doubts": ["The motion across the top is chiefly that of other atoms, so the barrier of the hopping atom's own step may differ."]}}, {"cell": 2, "doubts": ["Some of these results are doubtful; see the notes after them."], "solution_energy_eV": {"r²SCAN": -2.29, "PBEsol": -2.82, "RPBE": -1.96}, "barrier_eV": {"r²SCAN": 1.87, "PBEsol": 1.85, "RPBE": 1.8}, "top_over_the_element_eV": {"r²SCAN": -0.42, "PBEsol": -0.97, "RPBE": -0.16}, "end_over_start_eV": {"r²SCAN": 0.04, "PBEsol": 0.1, "RPBE": -0.15}, "log10_of_the_hop's_rate_per_s": {"100 °C": {"r²SCAN": -12.4, "PBEsol": -12.2, "RPBE": -11.4, "spread": 1.0}, "400 °C": {"r²SCAN": -0.9, "PBEsol": -0.7, "RPBE": -0.3, "spread": 0.6}}, "host_settled_in_another_run_by_eV": {"r²SCAN": 0.22}, "in_r²SCAN": {"start's_distance_from_the_void_Å": 0.5, "at_the_start": {"neighbours": {"N": {"count": 6, "shortest_Å": 2.19, "mean_Å": 2.3}, "Si": {"count": 2, "shortest_Å": 2.76, "mean_Å": 2.99}, "Ti": {"count": 8, "shortest_Å": 2.83, "mean_Å": 3.25}}, "charge_e": 2.13, "volume_Å³": 11.8, "moment_μB": 0.0, "atoms_near": "N 1.87 0.68 0.90; N -0.75 1.94 -0.79; N -0.65 0.41 2.09; N 1.30 -1.85 -0.03; N -2.17 -0.57 -0.60; N 1.66 0.71 -1.83; Si 2.61 -0.83 0.37; Ti -2.45 0.02 1.41; Ti 1.25 2.48 -0.57; N 0.05 -1.48 -2.60; Ti 0.05 -3.02 -0.95; Ti -2.63 1.30 -1.22; Ti 1.12 1.23 2.72; Si 0.72 0.09 -3.12; Ti -1.80 -1.49 -2.32"}, "host_atoms_displaced_over_1_Å_at_the_start": {"N": 1, "Si": 1, "Ti": 3}, "rise_in_the_cell's_pressure_on_insertion_GPa": 0.29, "estimated_change_at_a_relaxed_volume_eV": {"solution_energy": 0.0, "barrier": 0.0}, "at_the_top": {"neighbours": {"N": {"count": 5, "shortest_Å": 2.1, "mean_Å": 2.19}, "Si": {"count": 1, "shortest_Å": 2.72, "mean_Å": 2.72}, "Ti": {"count": 9, "shortest_Å": 2.74, "mean_Å": 3.28}}, "charge_e": 2.16, "volume_Å³": 12.0, "moment_μB": 0.0, "cell's_moment_μB": 0.0}, "moving_most_across_the_top": "Ti, 5.9 Å from the guest", "at_the_end": {"neighbours": {"N": {"count": 6, "shortest_Å": 2.09, "mean_Å": 2.38}, "Ti": {"count": 11, "shortest_Å": 2.84, "mean_Å": 3.14}}, "charge_e": 1.86, "volume_Å³": 13.8, "moment_μB": 0.0, "cell's_moment_μB": 0.3}, "jump_Å": 3.49, "neighbours_left_behind": 12, "other_atoms_that_moved_over_1_Å": ["Ti 2.6", "Ti 2.5"], "band": [[0.0, 0.0], [0.7, 1.06], [1.3, 1.81], [1.5, 2.02], [1.6, 1.0], [1.7, 0.74], [2.2, 1.06], [2.4, 0.43], [2.7, 0.28], [2.8, 0.03], [3.5, 0.11]], "band's_warnings": ["neb_end_point"], "other_bands'_tops_eV": ["2.02", "2.24 (unfinished)", "2.64 (unfinished)", "2.70 (unfinished)", "4.75 (unfinished)"], "moved_with_spin": false, "rise_in_the_cell's_pressure_from_start_to_top_GPa": -0.39}, "notes_on_the_results": {"doubts": ["The motion across the top is chiefly that of other atoms, so the barrier of the hopping atom's own step may differ."]}}, {"cell": 3, "solution_energy_eV": {"r²SCAN": -0.69, "PBEsol": -1.19, "RPBE": -0.47}, "barrier_eV": {"r²SCAN": 1.34, "PBEsol": 1.14, "RPBE": 1.25}, "top_over_the_element_eV": {"r²SCAN": 0.65, "PBEsol": -0.04, "RPBE": 0.78}, "end_over_start_eV": {"r²SCAN": 0.52, "PBEsol": 0.34, "RPBE": 0.55}, "log10_of_the_hop's_rate_per_s": {"100 °C": {"r²SCAN": -5.2, "PBEsol": -2.6, "RPBE": -4.0, "spread": 2.6}, "400 °C": {"r²SCAN": 3.1, "PBEsol": 4.6, "RPBE": 3.8, "spread": 1.5}}, "in_r²SCAN": {"start's_distance_from_the_void_Å": 0.6, "at_the_start": {"neighbours": {"N": {"count": 5, "shortest_Å": 2.2, "mean_Å": 2.32}, "Si": {"count": 1, "shortest_Å": 2.92, "mean_Å": 2.92}, "Ti": {"count": 9, "shortest_Å": 2.84, "mean_Å": 3.1}}, "charge_e": 1.63, "volume_Å³": 13.8, "moment_μB": 0.0, "atoms_near": "N 2.06 -0.45 -0.62; N -2.20 0.45 0.10; N -0.37 1.52 -1.64; N 0.58 1.19 1.87; N 0.33 -1.60 2.02; Ti -2.43 -1.42 -0.41; Ti 2.53 1.08 0.76; Ti 1.55 1.09 -2.16; Si 0.23 -0.14 2.90; Ti -1.75 1.37 1.89; Ti 0.38 2.95 -0.11; N -1.34 -1.74 -2.12; Ti 0.78 -2.08 -2.17; Ti -2.21 2.28 -0.95; Ti -1.15 -0.01 -3.23; N 2.36 2.51 -0.68; N 0.52 -3.46 -0.66; N -1.50 3.18 0.75; N -2.55 -2.16 1.33; Ti 0.27 -3.36 1.26"}, "host_atoms_displaced_over_1_Å_at_the_start": {}, "rise_in_the_cell's_pressure_on_insertion_GPa": 1.02, "estimated_change_at_a_relaxed_volume_eV": {"solution_energy": -0.03, "barrier": 0.01}, "at_the_top": {"neighbours": {"N": {"count": 6, "shortest_Å": 2.09, "mean_Å": 2.3}, "Si": {"count": 1, "shortest_Å": 3.15, "mean_Å": 3.15}, "Ti": {"count": 8, "shortest_Å": 2.68, "mean_Å": 3.0}}, "charge_e": 1.86, "volume_Å³": 12.2, "moment_μB": 0.0, "atoms_near": "N 0.14 1.39 -1.55; N -1.50 0.01 1.48; N -1.24 -1.50 -1.10; N 0.32 -1.88 1.22; N 1.15 0.84 1.95; Ti 2.19 -0.92 1.24; N 2.23 -1.19 -0.92; Ti -1.61 -2.00 0.95; Ti 0.54 -2.26 -1.69; Ti 2.42 0.95 -1.37; Ti 0.60 2.91 0.04; Ti -1.17 -0.08 -2.77; Ti 0.01 -0.49 2.98; Si -1.62 1.58 2.19; N 0.58 -0.92 -3.23; N -1.29 2.95 1.22"}, "moving_most_across_the_top": "Ti, 2.9 Å from the guest", "at_the_end": {"neighbours": {"N": {"count": 6, "shortest_Å": 2.1, "mean_Å": 2.26}, "Ti": {"count": 8, "shortest_Å": 2.79, "mean_Å": 3.08}}, "charge_e": 2.1, "volume_Å³": 11.7, "moment_μB": 0.0, "cell's_moment_μB": 0.5}, "jump_Å": 3.07, "neighbours_left_behind": 10, "other_atoms_that_moved_over_1_Å": ["Ti 1.8"], "band": [[0.0, 0.0], [0.5, 0.27], [0.9, 0.44], [1.5, 0.78], [1.9, 0.7], [2.5, 0.95], [2.8, 1.37], [2.9, 1.07], [3.1, 1.0], [3.2, 0.78], [3.1, 0.63]], "other_bands'_tops_eV": ["2.07 (unfinished)", "6.22 (unfinished)", "2.45 (unfinished)"], "moved_with_spin": false, "rise_in_the_cell's_pressure_from_start_to_top_GPa": -0.23}}, {"cell": 3, "solution_energy_eV": {"r²SCAN": -0.96, "PBEsol": -1.46, "RPBE": -0.8}, "barrier_eV": {"r²SCAN": 1.33, "PBEsol": 1.24, "RPBE": 1.25}, "top_over_the_element_eV": {"r²SCAN": 0.37, "PBEsol": -0.22, "RPBE": 0.45}, "end_over_start_eV": {"r²SCAN": 0.35, "PBEsol": 0.12, "RPBE": 0.4}, "log10_of_the_hop's_rate_per_s": {"100 °C": {"r²SCAN": -5.1, "PBEsol": -3.9, "RPBE": -4.0, "spread": 1.2}, "400 °C": {"r²SCAN": 3.2, "PBEsol": 3.8, "RPBE": 3.8, "spread": 0.6}}, "in_r²SCAN": {"start's_distance_from_the_void_Å": 0.6, "at_the_start": {"neighbours": {"N": {"count": 5, "shortest_Å": 2.14, "mean_Å": 2.19}, "Si": {"count": 2, "shortest_Å": 2.76, "mean_Å": 2.93}, "Ti": {"count": 7, "shortest_Å": 2.94, "mean_Å": 3.15}}, "charge_e": 2.02, "volume_Å³": 12.6, "moment_μB": 0.0, "atoms_near": "N -0.11 1.70 1.29; N 1.68 -0.85 1.01; N -1.86 -0.98 -0.52; N 0.36 1.46 -1.60; N 0.63 -1.47 -1.68; Si 0.75 0.03 -2.65; Ti 1.81 -2.30 -0.35; Ti 1.43 0.38 2.57; Ti -2.70 -0.82 1.22; Si -1.79 1.82 1.76; Ti -1.16 -2.70 -1.17; N -2.81 1.45 0.39; Ti 0.48 3.15 -0.26; Ti -2.84 0.32 -1.60; Ti -0.33 -2.83 1.87"}, "host_atoms_displaced_over_1_Å_at_the_start": {"N": 2, "Ti": 2}, "rise_in_the_cell's_pressure_on_insertion_GPa": 1.33, "estimated_change_at_a_relaxed_volume_eV": {"solution_energy": -0.05, "barrier": -0.01}, "at_the_top": {"neighbours": {"N": {"count": 4, "shortest_Å": 2.05, "mean_Å": 2.14}, "Si": {"count": 1, "shortest_Å": 2.7, "mean_Å": 2.7}, "Ti": {"count": 7, "shortest_Å": 2.89, "mean_Å": 3.38}}, "charge_e": null, "moment_μB": 0.0, "atoms_near": "N -1.11 1.32 1.12; N 1.03 -1.41 1.13; N -0.33 -1.64 -1.42; N -0.67 1.18 -1.74; Si -0.30 -0.36 -2.66; Ti 0.66 -0.30 2.79; Ti 0.88 -2.78 -0.30; Ti -0.62 2.88 -0.37; N 3.06 0.39 0.43; N 1.25 1.63 2.36; N 1.59 2.64 -0.61; Si 2.97 1.59 -0.80; Si -2.74 1.37 1.66"}, "moving_most_across_the_top": "the guest", "at_the_end": {"neighbours": {"N": {"count": 6, "shortest_Å": 2.14, "mean_Å": 2.26}, "Si": {"count": 2, "shortest_Å": 2.8, "mean_Å": 2.9}, "Ti": {"count": 8, "shortest_Å": 2.77, "mean_Å": 3.21}}, "charge_e": 2.13, "volume_Å³": 11.7, "moment_μB": 0.0}, "jump_Å": 2.04, "neighbours_left_behind": 7, "other_atoms_that_moved_over_1_Å": [], "band": [[0.0, 0.0], [0.0, 0.1], [0.2, 0.27], [0.2, 0.51], [0.5, 0.8], [1.0, 1.25], [1.6, 0.68], [1.9, 0.48], [2.0, 0.37], [2.0, 0.29]], "other_bands'_tops_eV": ["1.35", "1.68 (unfinished)", "3.73 (unfinished)", "5.48 (unfinished)"], "moved_with_spin": false, "rise_in_the_cell's_pressure_from_start_to_top_GPa": 0.15}}], "run_times": ["a search for paths on the learned potential PET-MAD-S 1.6 (121 atoms): 4,584 s on 16 vCPUs (Intel Xeon).", "r²SCAN relaxations and elastic bands in our DFT code, for a guest in a void, 16 runs (121 atoms): 32 to 118 s each on one H100.", "searches for saddles and their ends with a learned potential, and not DFT, 7 runs (121 atoms): 52 to 103 s each on one shared H100.", "searches for lower electronic states, and single points in r²SCAN, PBEsol and RPBE, in our DFT code, 7 runs (120 to 121 atoms): 41 to 170 s each on one H100.", "a search for paths on the learned potential PET-MAD-S 1.6, 3 runs (121 atoms): 1,962 to 2,532 s each on 4 vCPUs (Intel Xeon).", "r²SCAN relaxation of an element's crystal in our DFT code (2 atoms): 12 s on 8 vCPUs (AMD EPYC).", "PBEsol relaxation of an element's crystal in our DFT code (2 atoms): 8 s on 8 vCPUs (AMD EPYC).", "RPBE relaxation of an element's crystal in our DFT code (2 atoms): 9 s on 8 vCPUs (AMD EPYC).", "searches for lower electronic states, and single points in r²SCAN, PBEsol and RPBE, in our DFT code, 2 runs (120 atoms): 40 to 43 s each on one H200."]}